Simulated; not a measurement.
{"formula": "SrTiO3", "space_group": "Pm-3m", "property": "core-level binding energy in X-ray photoemission", "of": {"line": "Ti 2p3/2"}, "method": {"name": "HSE06 without the valence electrons' spin–orbit coupling, with a core electron taken out of one atom in a supercell of 80 atoms, and the valence electrons relaxed (ΔSCF)", "program": "dft", "known_error": "In our tests without moments, this calculation in HSE06 missed 25 measured lines of B to Ti by 0.45 eV on average, mostly on the low side."}, "notes": ["The hole leaves the supercell charged. The DFT code adds 0.37 eV for its periodic images, with the electrons' permittivity of 5.6 that it gives in r²SCAN.", "Counted from the valence band's top, an energy tells as much of that top as of the atom's charge, and a spectrum that is counted from the Fermi level would lie higher.", "The energies are the calculation's own, with no measured line to set their scale. In the supercell, the DFT code's search for a lower state of the electrons was off. Satellites, vibrations and surfaces are left out.", "The remaining notes are on the crystal's structure and ground state.", "The gap in r²SCAN is typically 20 to 30% too narrow, by our tests."], "values": {"binding_energy_from_the_valence_band_top_eV": 455.51, "counted_from": "the valence band's top"}, "structure": {"cell": {"a": 3.907}, "sites": [["Sr", "1a", 0, 0, 0], ["Ti", "1b", 0.5, 0.5, 0.5], ["O", "3c", 0, 0.5, 0.5]], "relaxed_in": "r²SCAN", "starting_structure": "a measured one from the Crystallography Open Database"}, "measured": ["The measured binding energy of the core level of its Ti atoms is 455.95 eV, for the 2p3/2 line, counted from the valence band's top, by x-ray photoemission, on a Nb-doped single crystal (Chambers et al., arXiv:1006.1378, 2010)."], "ground_state": {"method": "r²SCAN", "program": "dft", "energy_above_hull_meV_per_atom": 0, "magnetic_order": "none"}, "notes_on_the_results": {"notes": ["The same calculation in plain r²SCAN gives 458.26 eV. Part of that difference is the core's own, and alike in all of the element's crystals."]}, "run_times": {"this_property": ["HSE06 single point (5 atoms, 128 k-points): 7 s on 16 vCPUs (AMD EPYC).", "r²SCAN DFPT permittivity and Born charges with their ground state (5 atoms, 500 k-points, 500-point k-mesh for the density and further k-points of its own for the field's response): 7 s on 4 vCPUs (Intel Xeon).", "pydefect, image-charge correction: 2 s on 4 vCPUs (AMD EPYC).", "HSE06 ΔSCF core-level binding energy from a ground state and a spin-polarised core-hole run (80 atoms, 2×2×2 k-mesh): 35 min on 16 vCPUs (AMD EPYC).", "r²SCAN single point (5 atoms, 128 k-points): 3 s on 4 vCPUs (AMD EPYC).", "r²SCAN ΔSCF core-level binding energy from a ground state and a spin-polarised core-hole run (80 atoms, 2×2×2 k-mesh): 29 s on 16 vCPUs (AMD EPYC).", "Together these used 9.6 vCPU-hours."]}}